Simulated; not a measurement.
{"formula": "Sr3In8Sn3", "space_group": "Immm", "property": "plasma frequency and Fermi velocity", "method": {"name": "r²SCAN", "program": "The DFT code and BoltzTraP2 26.3.1", "known_error": "In our tests on 28 metals, its plasma frequencies missed the measured ones by 13% in the median and were mostly too high, most of all in the magnets Fe and FeSn, at 1.7 and 2.6 times the measured."}, "notes": ["BoltzTraP2 interpolated the bands from 4780 irreducible k-points. The sums over the Fermi surface are at 300 K, without spin–orbit coupling. The plasma frequency is Drude's, unscreened. All electrons are taken to have one mean free path λ, which isn't calculated. Correlations that make electrons heavier are left out.", "The remaining notes are on the crystal's structure and ground state.", "r²SCAN puts grey tin, the reference for Sn, about 0.1 eV per atom too far below white tin, the metal (against the real difference in Mehl et al., arXiv:2010.07168). So a metal's formation energy can be about 0.1 eV too high for each Sn atom, as our fit to measured intermetallics also finds, with a wide scatter. That changes its energy above the hull only where elemental Sn is a competing phase."], "values": {"plasma_frequency_eV": 3.64, "rms_fermi_velocity_1e5_m_per_s": 6.74, "resistivity_times_mean_free_path_1e-16_ohm_m2": 26.8, "lowest_plasma_frequency_eV": 3.13, "highest_plasma_frequency_eV": 4.15, "resistivity_times_mean_free_path_along_best_axis_1e-16_ohm_m2": 21.4, "resistivity_times_mean_free_path_along_worst_axis_1e-16_ohm_m2": 32.8}, "structure": {"cell": {"a": 4.951, "b": 11.345, "c": 14.449}, "sites": [["Sr", "2a", 0, 0, 0], ["Sr", "4i", 0, 0, 0.3164], ["In", "8l", 0, 0.2715, 0.1482], ["In", "8l", 0, 0.3744, 0.3383], ["Sn", "2d", 0.5, 0, 0.5], ["Sn", "4h", 0, 0.207, 0.5]], "relaxed_in": "r²SCAN", "starting_structure": "a calculated one from the Alexandria database"}, "ground_state": {"method": "r²SCAN", "program": "dft", "energy_above_hull_meV_per_atom": 42, "magnetic_order": "none"}, "notes_on_the_results": {"notes": ["The plasma frequency is 4.15 eV along a, 3.57 along c and 3.13 along b, with a root mean square of 3.64. On their own k-mesh, these sums have 0.32 states per eV and atom at the Fermi level.", "The resistivity times λ is 21.4 × 10⁻¹⁶ Ω m² along a, 28.7 along c and 32.8 along b, with a harmonic mean of 26.8."]}, "run_times": {"this_property": ["r²SCAN single point with band energies, 13 runs (14 atoms, 135 k-points): from 15 s (bands at 44 k-points) to 2.0 min (bands at 1,593 k-points) on 16 vCPUs (AMD EPYC), summing to 14 min.", "BoltzTraP2, band interpolation and Boltzmann transport, 5 runs (14 atoms): from 4 s (7 bands, 44 irreducible k-points) to 17 s (7 bands, 1,642 irreducible k-points) on 4 vCPUs (AMD EPYC), summing to 34 s.", "BoltzTraP2, band interpolation and Boltzmann transport (14 atoms, 7 bands, 4,780 irreducible k-points): 80 s on 32 vCPUs (AMD EPYC).", "Together these used 4.5 vCPU-hours."]}}